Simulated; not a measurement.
{"formula": "YZrZn4", "space_group": "Pmmm", "property": "Bader charges", "method": {"name": "r²SCAN, with Bader's analysis of the density", "program": "our DFT code", "known_error": "In our tests on over 100 crystals, our DFT code's and VASP's mean charges of an element differed by 0.01 e in the median, and by about 0.3 e at most, in perchlorates, where our DFT code's match a calculation with all the electrons."}, "notes": ["Sites are numbered by element in the order of the structure's list, and are given only where an element's atoms differ by 0.05 e or more.", "A Bader charge is not an oxidation state: in a salt it's usually smaller, and in an alloy it also counts how the atoms share the space.", "Our own script averages the atoms' charges, and gives any maximum of the density on a bond between two like atoms of a non-metal or metalloid to those atoms.", "Electrons between the atoms, as in an electride, count as an atom's unless the density has a maximum there."], "structure": {"cell": {"a": 3.352, "b": 4.348, "c": 7.544}, "sites": [["Y", "1a", 0, 0, 0], ["Zr", "1g", 0, 0.5, 0.5], ["Zn", "2s", 0.5, 0, 0.3394], ["Zn", "2t", 0.5, 0.5, 0.1747]], "relaxed_in": "r²SCAN", "starting_structure": "a calculated one from the Alexandria database"}, "values": {"mean_charges_e": {"Y": 1.6, "Zr": 1.38, "Zn": -0.74}, "charges_of_unlike_sites_e": {"Zn1": -0.7, "Zn2": -0.79}, "mean_basin_volumes_Å3": {"Y": 15.8, "Zr": 16.6, "Zn": 19.4}}, "ground_state": {"method": "r²SCAN", "program": "our DFT code", "energy_above_hull_meV_per_atom": 45, "magnetic_order": "none"}, "run_times": {"this_property": ["Our DFT code, r²SCAN single point with Bader charges (6 atoms, 800 k-points): 25 s on 4 vCPUs (AMD EPYC)."]}}